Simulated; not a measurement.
{"material": "amorphous Sc₀.₉Al₀.₁O₁.₅ on Ge", "family": "amorphous insulators on silicon, germanium and other cubic channels", "design": {"channel": "Ge", "host": "Sc", "guest": "Al", "share": 0.1, "nitrogen": 0}, "what": "one cell of amorphous Sc₀.₉Al₀.₁O₁.₅", "formula": "Al4Sc38O63", "method": "Quenched from the melt with the learned potential PET-MAD, which also gave the vibrations, and relaxed with its cell in r²SCAN (our DFT code). The gap with vibrations is from one snapshot, so its difference from the gap at rest is noisy. A gap is at Γ. It passes over one filled level for every 20 anions, and up to as many empty ones that are spread over fewer than ten atoms. Our DFT code is version 0.2.0, and VASP is version 6.6.1, in our patched build r10. PET-MAD gives forces in two ways, as the gradient of its energy and by a quicker direct prediction, which needn't agree with it. This cell was quenched with the gradient, and the glasses in the method's own check against measurements with the direct forces. The optical permittivity is from r²SCAN in VASP.", "check_against_measurements": {"summary": "This method failed its check, against internal photoemission from one group on 12 channels and photoemission from seven groups on silicon. Between channels, a change in the insulator's conduction edge over the channel's valence edge was 0.68 eV off (root mean square), where 0.5 was allowed and predicting no change gives 0.70. A change of insulator was 0.69 eV off for electrons, against 0.64, and 0.87 for holes, against 0.92. Without silica, both were about twice as far off as predicting no change. Against internal photoemission, the conduction edges of insulators other than silica lay 0.5 eV too low on silicon, on average, and 0.5 eV too high on germanium. Barriers for holes were 0.7 eV too high on average, and Al₂O₃'s and HfO₂'s on silicon 0.9 to 2.3 eV too high. Nine of the alloy channels weren't compared, SiGe among them. The channel's gap, which the barrier for electrons subtracts, is unchecked, as are the density, the permittivity and the bonds.", "properties": {}}, "caveats": ["By our own rule, a cell is partly crystallised if its cations' strongest Bragg peak is over half a perfect crystal's. Glassy ones have 0.15 to 0.4 of it, and some lie between.", "The hybrid's gaps of these glasses can miss those of real films by about 2 eV either way. Silica's is 9.9 eV against a measured 8.9 (Afanas'ev and Stesmans, 2000)."], "quench_ps": 13.8, "partly_crystallised": false, "density_g_cm3": 3.678, "optical_permittivity_zz": 4.176, "gap_ev": {"r2scan": 4.173, "hse06": 5.374, "dielectric_dependent_pbe0": 6.033, "dielectric_dependent_pbe0_with_vibrations": 5.618}, "cations": {"Al": {"anions_around": 4.25, "median_bond_angstrom": 1.783}, "Sc": {"anions_around": 5.895, "median_bond_angstrom": 2.108}}, "largest_force_left_ev_angstrom": 0.051, "structure_from_learned_potential": {"lattice_angstrom": [[10.868, 0.0, 0.0], [0.0, 10.868, 0.0], [0.0, 0.0, 10.868]], "sites_fractional": [["O", 0.9926, 0.6102, 0.2966], ["O", 0.9174, 0.0401, 0.1383], ["O", 0.9158, 0.3975, 0.4335], ["O", 0.5586, 0.6283, 0.8146], ["O", 0.3844, 0.4583, 0.5421], ["O", 0.5571, 0.3521, 0.7863], ["Sc", 0.3137, 0.1185, 0.3877], ["Sc", 0.6839, 0.7411, 0.7128], ["Sc", 0.5946, 0.7615, 0.3973], ["O", 0.3562, 0.9943, 0.5289], ["Sc", 0.2142, 0.8864, 0.9602], ["O", 0.7744, 0.5827, 0.6547], ["O", 0.1776, 0.5052, 0.4483], ["Sc", 0.74, 0.7192, 0.0216], ["Sc", 0.086, 0.1055, 0.1869], ["O", 0.4973, 0.5863, 0.3352], ["Sc", 0.4863, 0.0357, 0.8484], ["Sc", 0.8214, 0.5348, 0.3003], ["O", 0.6879, 0.1656, 0.2074], ["O", 0.361, 0.1612, 0.7689], ["Sc", 0.213, 0.5458, 0.9141], ["Sc", 0.2347, 0.0497, 0.6636], ["Sc", 0.4447, 0.3866, 0.9222], ["O", 0.8651, 0.3882, 0.1802], ["O", 0.9202, 0.8971, 0.3922], ["O", 0.176, 0.0475, 0.0327], ["Sc", 0.2119, 0.4897, 0.6404], ["O", 0.6003, 0.3886, 0.5755], ["O", 0.1874, 0.8055, 0.1304], ["O", 0.4484, 0.3656, 0.2309], ["Al", 0.8785, 0.7799, 0.4997], ["O", 0.1141, 0.2663, 0.0958], ["O", 0.656, 0.9, 0.2835], ["O", 0.9219, 0.1002, 0.6131], ["Sc", 0.1524, 0.7681, 0.709], ["O", 0.2886, 0.6859, 0.6109], ["Sc", 0.7386, 0.0338, 0.6011], ["O", 0.5916, 0.1385, 0.9631], ["O", 0.5975, 0.9251, 0.512], ["Al", 0.7513, 0.424, 0.0602], ["O", 0.4562, 0.0736, 0.233], ["O", 0.3543, 0.2591, 0.0223], ["O", 0.768, 0.6919, 0.411], ["Sc", 0.9972, 0.2505, 0.7242], ["Sc", 0.7113, 0.2452, 0.825], ["Sc", 0.779, 0.4237, 0.5602], ["Al", 0.0855, 0.6349, 0.4229], ["O", 0.5507, 0.8718, 0.771], ["O", 0.7081, 0.568, 0.1487], ["O", 0.8902, 0.7556, 0.1232], ["Sc", 0.028, 0.032, 0.4711], ["O", 0.8526, 0.5125, 0.9591], ["Sc", 0.5212, 0.8988, 0.144], ["Sc", 0.5169, 0.5442, 0.1517], ["O", 0.206, 0.7266, 0.3665], ["O", 0.7351, 0.1418, 0.4522], ["O", 0.5407, 0.7194, 0.0632], ["O", 0.2747, 0.712, 0.8981], ["O", 0.3078, 0.9028, 0.7582], ["O", 0.7064, 0.9082, 0.0562], ["O", 0.5263, 0.6922, 0.5629], ["O", 0.2273, 0.2674, 0.3075], ["Sc", 0.5935, 0.0623, 0.3683], ["Sc", 0.4331, 0.856, 0.6163], ["O", 0.5912, 0.3943, 0.0411], ["O", 0.805, 0.729, 0.8499], ["O", 0.0845, 0.3413, 0.8713], ["O", 0.4185, 0.8253, 0.2897], ["Sc", 0.5256, 0.2164, 0.1306], ["O", 0.3331, 0.4656, 0.7882], ["Sc", 0.197, 0.1947, 0.9296], ["Sc", 0.4872, 0.2406, 0.6406], ["O", 0.4156, 0.9249, 0.9859], ["Sc", 0.0537, 0.6798, 0.1421], ["O", 0.8194, 0.8609, 0.6321], ["O", 0.8352, 0.3438, 0.7205], ["O", 0.9892, 0.1742, 0.3448], ["Sc", 0.9861, 0.377, 0.0244], ["Sc", 0.7741, 0.0846, 0.0257], ["O", 0.1873, 0.9931, 0.3095], ["O", 0.6094, 0.1236, 0.7047], ["Sc", 0.962, 0.9713, 0.7622], ["O", 0.0074, 0.694, 0.549], ["Sc", 0.8179, 0.2551, 0.3203], ["O", 0.0934, 0.9243, 0.6178], ["O", 0.3596, 0.5076, 0.0442], ["O", 0.1006, 0.1065, 0.7922], ["O", 0.0974, 0.3535, 0.6184], ["O", 0.0915, 0.587, 0.7679], ["Sc", 0.5174, 0.3932, 0.404], ["Sc", 0.8975, 0.5762, 0.7944], ["Sc", 0.2703, 0.3653, 0.1576], ["Sc", 0.4537, 0.7533, 0.8998], ["O", 0.8092, 0.2787, 0.9825], ["Al", 0.2565, 0.8478, 0.2736], ["Sc", 0.8346, 0.8992, 0.2225], ["O", 0.0631, 0.848, 0.857], ["O", 0.698, 0.4063, 0.3656], ["O", 0.1077, 0.5198, 0.0672], ["Sc", 0.347, 0.6213, 0.4459], ["Sc", 0.5063, 0.5177, 0.6774], ["O", 0.4738, 0.208, 0.4535], ["Sc", 0.0929, 0.3178, 0.4347], ["O", 0.8248, 0.0773, 0.8407], ["O", 0.1723, 0.1519, 0.5145]]}, "structure_after_r2scan": {"lattice_angstrom": [[10.768, -0.185, 0.091], [-0.185, 10.76, 0.007], [0.091, 0.007, 11.009]], "sites_fractional": [["O", 0.9939, 0.6088, 0.2953], ["O", 0.9213, 0.0514, 0.1434], ["O", 0.9164, 0.3968, 0.433], ["O", 0.5469, 0.6075, 0.824], ["O", 0.383, 0.4632, 0.5385], ["O", 0.5574, 0.343, 0.7827], ["Sc", 0.313, 0.1183, 0.3869], ["Sc", 0.6791, 0.7368, 0.7184], ["Sc", 0.5952, 0.7648, 0.3991], ["O", 0.3555, 0.9942, 0.5316], ["Sc", 0.2135, 0.887, 0.9608], ["O", 0.7549, 0.5757, 0.6543], ["O", 0.1767, 0.5055, 0.4475], ["Sc", 0.7502, 0.7226, 0.024], ["Sc", 0.097, 0.1111, 0.1898], ["O", 0.4998, 0.589, 0.3372], ["Sc", 0.4822, 0.026, 0.8488], ["Sc", 0.8187, 0.5369, 0.302], ["O", 0.6858, 0.1704, 0.2054], ["O", 0.3614, 0.1556, 0.7702], ["Sc", 0.2042, 0.5369, 0.9061], ["Sc", 0.2328, 0.0512, 0.6631], ["Sc", 0.4577, 0.4144, 0.9147], ["O", 0.8673, 0.3907, 0.1808], ["O", 0.9166, 0.8986, 0.3968], ["O", 0.1868, 0.0519, 0.0317], ["Sc", 0.2104, 0.4904, 0.6384], ["O", 0.5959, 0.3812, 0.5711], ["O", 0.192, 0.8051, 0.1308], ["O", 0.4481, 0.3702, 0.2274], ["Al", 0.8749, 0.7774, 0.5019], ["O", 0.1189, 0.2666, 0.0896], ["O", 0.6585, 0.9037, 0.2838], ["O", 0.9199, 0.1014, 0.6145], ["Sc", 0.1499, 0.7687, 0.7159], ["O", 0.2847, 0.6929, 0.6077], ["Sc", 0.736, 0.0314, 0.594], ["O", 0.5918, 0.1309, 0.9646], ["O", 0.5935, 0.9275, 0.5094], ["Al", 0.7569, 0.4278, 0.0625], ["O", 0.4543, 0.0746, 0.2298], ["O", 0.3598, 0.2768, 0.0126], ["O", 0.7649, 0.6909, 0.4114], ["Sc", 0.9935, 0.2506, 0.7303], ["Sc", 0.7081, 0.2418, 0.8309], ["Sc", 0.7773, 0.4168, 0.5587], ["Al", 0.0818, 0.6322, 0.4229], ["O", 0.5428, 0.8581, 0.7764], ["O", 0.7141, 0.5706, 0.1506], ["O", 0.8992, 0.7617, 0.1256], ["Sc", 0.0276, 0.0324, 0.4739], ["O", 0.8643, 0.5177, 0.964], ["Sc", 0.5267, 0.8989, 0.1426], ["Sc", 0.5215, 0.5476, 0.1552], ["O", 0.2051, 0.7268, 0.3669], ["O", 0.7335, 0.1467, 0.4516], ["O", 0.5509, 0.7205, 0.0665], ["O", 0.2636, 0.7101, 0.8914], ["O", 0.303, 0.9075, 0.7601], ["O", 0.7151, 0.91, 0.0611], ["O", 0.5265, 0.692, 0.5675], ["O", 0.2247, 0.2627, 0.2979], ["Sc", 0.5912, 0.0665, 0.364], ["Sc", 0.4272, 0.8524, 0.6201], ["O", 0.5968, 0.3986, 0.0379], ["O", 0.8009, 0.7215, 0.8485], ["O", 0.088, 0.3473, 0.8716], ["O", 0.4204, 0.8243, 0.2889], ["Sc", 0.5224, 0.2197, 0.123], ["O", 0.3293, 0.4649, 0.7826], ["Sc", 0.2042, 0.1987, 0.924], ["Sc", 0.4903, 0.2294, 0.6414], ["O", 0.4156, 0.9139, 0.988], ["Sc", 0.0567, 0.6753, 0.141], ["O", 0.8124, 0.8573, 0.6324], ["O", 0.8359, 0.3547, 0.727], ["O", 0.9902, 0.1733, 0.3482], ["Sc", 0.9884, 0.3733, 0.0274], ["Sc", 0.7786, 0.0892, 0.0303], ["O", 0.1872, 0.9906, 0.3102], ["O", 0.6121, 0.1147, 0.7075], ["Sc", 0.9584, 0.9699, 0.7641], ["O", 0.9987, 0.6869, 0.5467], ["Sc", 0.8212, 0.2552, 0.3178], ["O", 0.0876, 0.923, 0.6214], ["O", 0.3678, 0.5259, 0.0397], ["O", 0.0992, 0.1092, 0.7919], ["O", 0.0947, 0.3496, 0.6169], ["O", 0.0841, 0.5842, 0.7646], ["Sc", 0.5136, 0.393, 0.4023], ["Sc", 0.8879, 0.5622, 0.7898], ["Sc", 0.2714, 0.3731, 0.1496], ["Sc", 0.4486, 0.7356, 0.9129], ["O", 0.8099, 0.2828, 0.9841], ["Al", 0.2585, 0.8478, 0.2726], ["Sc", 0.8396, 0.9035, 0.2251], ["O", 0.0583, 0.8508, 0.8598], ["O", 0.697, 0.4044, 0.3663], ["O", 0.1179, 0.5139, 0.072], ["Sc", 0.3454, 0.6255, 0.4433], ["Sc", 0.5114, 0.5161, 0.667], ["O", 0.4731, 0.207, 0.4505], ["Sc", 0.0938, 0.3169, 0.434], ["O", 0.8306, 0.0845, 0.846], ["O", 0.1759, 0.1537, 0.5128]]}, "run_times": ["r²SCAN and HSE06 on the channel's crystal in our DFT code (8 atoms): 44 s on 16 vCPUs (Intel Xeon).", "melt and quench of the insulator on the channel with PET-MAD, 10 runs (234 atoms): 548 to 1,696 s each on 16 vCPUs (AMD EPYC, Intel Xeon).", "r²SCAN relaxation of the stack in our DFT code, 10 runs (234 atoms): 271 to 875 s each on 16 vCPUs (AMD EPYC, Intel Xeon).", "melt, quench and vibrations of the glass with PET-MAD, on its energy's gradient, 6 runs (105 atoms): 2,249 to 2,988 s each on 4 vCPUs (Intel Xeon).", "r²SCAN relaxation of the glass in our DFT code, 6 runs (105 atoms): 82 to 464 s each on 16 vCPUs (AMD EPYC, Intel Xeon).", "levels of the glass in our DFT code, once with HSE06 and twice with dielectric-dependent PBE0, 6 runs (105 atoms): 220 to 344 s each on 16 vCPUs (AMD EPYC)."]}